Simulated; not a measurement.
{"formula": "IrGeP", "space_group": "Pmn2_1", "property": "lattice thermal conductivity", "of": {"temperature_K": 300}, "method": {"name": "the phonons' Boltzmann equation with three-phonon, four-phonon and isotope scattering, and wave-like tunnelling between branches, on forces from r²SCAN", "program": "The DFT code, phono3py 4.13 and FourPhonon 1.3, with our own scripts for the force constants", "known_error": "In our test of r²SCAN near 300 K on 44 crystals that are bonded in three dimensions, it lay typically 13% above single crystals' measured values and 50% above polycrystals', and one in ten was off by a factor of 2."}, "notes": ["The conductivity is a mean over directions, for the perfect lattice as it is at 0 K, whether or not that survives to this temperature.", "The force constants were fitted to the forces in 244 randomly displaced supercells, without the long-range forces of Born charges, for which the crystal's gap in r²SCAN is too narrow.", "The strongest bonds set the cubic forces' share, which says little of a loosely held atom.", "The carriers' medians are weighted by the heat that each mode carries, and that of the free path needn't be the product of the other two. These medians follow whichever modes still carry the heat, so more scattering can raise them.", "Branches are counted from the lowest at each wavevector.", "The phonons' mesh has 2,079 wavevectors, and a listed mode's share of the heat is that of all its equivalent wavevectors together. The modes nearest Γ also stand for the longer waves that the mesh misses, so their shares, and those of the lowest frequencies, depend on the mesh.", "The grains' walls are taken to scatter every phonon. The values by axis within one grain include tunnelling.", "The crystal is taken as perfectly ordered, and any mixing of its elements on one kind of site, as in a solid solution, would usually lower the conductivity, and greatly if their masses differ widely.", "Wavevectors q are in the reciprocal axes of the conventional cell.", "The values leave out spin–orbit coupling."], "caution": "The crystal's structure or ground state is in some doubt; see the notes after the results.", "structure": {"cell": {"a": 2.904, "b": 5.388, "c": 6.101}, "sites": [["Ir", "2a", 0, 0.2265, 0], ["Ge", "2a", 0, 0.4099, 0.3724], ["P", "2a", 0, 0.0816, 0.6323]], "relaxed_in": "r²SCAN", "starting_structure": "a calculated one from the Alexandria database"}, "values": {"conductivity_W_per_m_K": 27, "conductivity_by_axis_W_per_m_K": {"a": 27, "b": 25, "c": 29}, "isotopically_pure_conductivity_W_per_m_K": 29, "conductivity_in_100_nm_grains_W_per_m_K": 14, "conductivity_by_axis_within_one_100_nm_grain_W_per_m_K": {"a": 16, "b": 12, "c": 13}, "frequency_below_which_heat_is_carried_in_100_nm_grains_cm-1": {"50%": 106, "90%": 175}, "percent_of_heat_by_the_lowest_three_branches_in_100_nm_grains": 63, "lattice_thermal_diffusivity_mm2_per_s": 12, "isochoric_heat_capacity_MJ_per_m3_K": 2.3, "heat_carriers": {"median_free_path_nm": 100, "median_speed_km_per_s": 2.8, "median_lifetime_ps": 34, "percent_of_heat_capacity_that_carries_half_the_heat": 2.1}, "frequency_below_which_heat_is_carried_cm-1": {"50%": 83, "90%": 156}, "percent_of_heat_by_frequency_cm-1": {"0 to 20": 4, "20 to 40": 14, "40 to 60": 13, "60 to 80": 14, "80 to 100": 19, "100 to 120": 12, "120 to 140": 9, "140 to 160": 6, "160 to 180": 4, "over 180": 5}, "percent_of_heat_by_branch": {"1": 28, "2": 24, "3": 26, "4": 7, "5": 4, "6": 4, "7 to 18": 8}, "modes_that_carry_the_most_heat": [{"branch": 1, "at": "q = (1/21, 0, 0)", "equivalent_wavevectors": 2, "frequency_cm-1": 15, "speed_km_per_s": 2.7, "lifetime_ps": 1200, "percent_of_heat": 2.4}, {"branch": 3, "at": "q = (1/21, 0, 1/9)", "equivalent_wavevectors": 4, "frequency_cm-1": 44, "speed_km_per_s": 5.5, "lifetime_ps": 120, "percent_of_heat": 1.8}, {"branch": 3, "at": "q = (0, 1/11, 0)", "equivalent_wavevectors": 2, "frequency_cm-1": 33, "speed_km_per_s": 5.7, "lifetime_ps": 190, "percent_of_heat": 1.7}, {"branch": 1, "at": "q = (0, 0, 1/9)", "equivalent_wavevectors": 2, "frequency_cm-1": 17, "speed_km_per_s": 2.8, "lifetime_ps": 640, "percent_of_heat": 1.5}, {"branch": 2, "at": "q = (0, 1/11, 1/9)", "equivalent_wavevectors": 4, "frequency_cm-1": 30, "speed_km_per_s": 3.5, "lifetime_ps": 220, "percent_of_heat": 1.4}, {"branch": 1, "at": "q = (1/21, 1/11, 1/9)", "equivalent_wavevectors": 8, "frequency_cm-1": 31, "speed_km_per_s": 3.1, "lifetime_ps": 160, "percent_of_heat": 1.4}, {"branch": 3, "at": "q = (0, 0, 1/9)", "equivalent_wavevectors": 2, "frequency_cm-1": 39, "speed_km_per_s": 6.2, "lifetime_ps": 98, "percent_of_heat": 1.2}, {"branch": 3, "at": "q = (1/21, 1/11, 1/9)", "equivalent_wavevectors": 8, "frequency_cm-1": 57, "speed_km_per_s": 5.5, "lifetime_ps": 43, "percent_of_heat": 1.1}], "heat_capacity_weighted_anharmonic_linewidth_percent_of_frequency": 0.51, "cubic_forces_at_classical_thermal_displacements_percent_of_harmonic": 13, "four_phonon_percent_of_heat_carrying_phonons_scattering": 3, "tunnelling_percent_of_conductivity": 0}, "ground_state": {"method": "r²SCAN", "program": "dft", "energy_above_hull_meV_per_atom": 10, "magnetic_order": "none"}, "notes_on_the_results": {"notes": ["The conductivity would be 4% higher without four-phonon scattering, and 2% lower in the relaxation-time approximation.", "Our own correction for the longest sound waves, which phono3py's mesh samples poorly, gives 8% of the conductivity.", "By the fitted force constants, the lowest optical mode at Γ is 117 cm⁻¹, moving the atoms mostly along a, with 99% of its kinetic energy on Ge; and the lowest mode of the waves that double the cell, at q = (0, 0, 1/2), is 75 cm⁻¹, moving the atoms mostly along a, with 58% of its kinetic energy on Ir and 35% on Ge. A mode can be low because its atoms are heavy, so these shares needn't show which atom is held most loosely.", "A separate calculation of its harmonic spectrum, by frozen waves, found no imaginary mode at its own wavevectors.", "The remaining notes are on the crystal's structure and ground state.", "In r²SCAN, a gap as narrow as this crystal's is often half the real one, or less."]}, "run_times": {"this_property": ["Drawing of randomly displaced supercells: 1 s on 4 vCPUs (AMD EPYC).", "r²SCAN single point, 210 runs: from 7 s (18 atoms, 60 k-points) to 43 s (30 atoms, 100 k-points) on 16 vCPUs (AMD EPYC), summing to 48 min.", "r²SCAN single point, 38 runs (18 atoms): from 17 s to 26 s (both of those: 48 k-points) on 4 vCPUs (AMD EPYC), summing to 13 min.", "phono3py and FourPhonon, phonon Boltzmann transport with three-phonon scattering and randomly sampled four-phonon processes, after a fit of force constants to given forces (6 atoms, 2,079 three-phonon q-points): 5.9 min on 16 vCPUs (AMD EPYC).", "Together these used 15 vCPU-hours."]}}